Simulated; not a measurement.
{"formula": "Zr2MoIr", "space_group": "P4/mmm", "property": "orbital make-up of the electronic states", "method": {"name": "r²SCAN, with Löwdin's projections of the states", "program": "our DFT code", "known_error": "In our tests on 61 crystals, our DFT code and VASP agreed within 0.05 eV on a centre and 1 point on a share nine times in ten, but another choice of orbitals often changes a share by 10 to 60% of itself, and typically moves a centre by 0.1 eV, or by 0.3 for an early metal's d and 0.7 for a metal's p."}, "notes": ["Our DFT code projects the states on free atoms' orbitals, made orthogonal by Löwdin's method, and our own script averages over energy, so counts and shares are approximate.", "A shell's centre is the mean energy of the middle 80% of its filled states, over all its element's atoms, and its marks are the means around their 10% and 90% points. Its count includes its share of the bonds, so a formally empty shell has one too.", "Energies are from the Fermi level, and states are counted down to −12 eV, or −17 for Zr 4d and Mo 4d. A shell may have gaps between its marks, so its centre is a mean and needn't be a level. Weight in a distant band can pull a mark far out, and the centre too.", "Densities of states are of both spins, and are converged to about 5%, except beside narrow peaks and in dips. Those at the Fermi level are averaged over about 0.1 eV, so beside a steep edge they take in its tail.", "The rest of the states lies in shells that aren't named, such as most elements' outer s, or in no orbital, as between the atoms. Most metals' empty p shells aren't projected on, so their neighbours' counts and shares take in part of that weight.", "These states are calculated without spin–orbit coupling, which would split Ir 5d."], "values": {"filled_shells": {"Zr 4d": {"electrons_per_atom": 3.0, "centre_eV": -2.3, "lower_mark_eV": -4.4, "upper_mark_eV": -0.5}, "Mo 4d": {"electrons_per_atom": 5.4, "centre_eV": -1.49, "lower_mark_eV": -3.6, "upper_mark_eV": -0.4}, "Ir 5d": {"electrons_per_atom": 7.9, "centre_eV": -3.23, "lower_mark_eV": -4.3, "upper_mark_eV": -1.7}}, "states_at_the_fermi_level_per_eV_per_atom": 0.69, "mean_states_per_eV_per_atom_in_ranges_from_the_fermi_level": {"−1.5 to 0 eV": 1.06, "−0.3 to 0 eV": 0.69, "0 to 0.3 eV": 0.64, "0 to 1.5 eV": 0.55}, "shares_at_the_fermi_level_percent": {"Mo 4d": 44, "Zr 4d": 23, "Ir 5d": 17, "the rest": 16}, "states_at_the_fermi_level_per_eV_per_atom_of_its_element": {"Zr 4d": 0.32, "Mo 4d": 1.21, "Ir 5d": 0.46}}, "structure": {"cell": {"a": 4.663, "c": 3.309}, "sites": [["Zr", "2e", 0, 0.5, 0.5], ["Mo", "1a", 0, 0, 0], ["Ir", "1c", 0.5, 0.5, 0]], "relaxed_in": "r²SCAN", "starting_structure": "a calculated one from the Alexandria database"}, "ground_state": {"method": "r²SCAN", "program": "our DFT code", "energy_above_hull_meV_per_atom": 45, "magnetic_order": "none"}, "notes_on_the_results": {"notes": ["Within 1.5 eV of the Fermi level the density of states, per eV and atom and averaged over about 0.1 eV, is highest (1.65) at −0.55 eV. It stays above half of that from −2.23 to −0.28 eV, which reaches beyond those 1.5 eV. Within 1.5 eV of the Fermi level it is lowest (0.36) at +0.45 eV.", "The remaining notes are on the crystal's structure and ground state.", "Another structure of this formula, one built by analogy with a form of Hf₂MoIr, in space group Fm-3m, lies 13 meV per atom below the crystal."]}, "run_times": {"this_property": ["Our DFT code, r²SCAN single point with density of states (4 atoms, 704 k-points, 3,920-point k-mesh for the density of states): 19 s on 4 vCPUs (AMD EPYC)."]}}